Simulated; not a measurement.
{"formula": "InN", "space_group": "P6_3mc", "property": "sound speeds, the Debye temperature, and rough estimates of the thermal conductivity", "method": {"name": "Christoffel's equation for sound, starting from the crystal as relaxed in AM05", "program": "VASP 6.6.1", "run_in": "AM05", "by_quantity": ["Debye temperature, longitudinal speed of sound, transverse speed of sound: AM05, from the elastic constants"], "in_general": "The elastic constants, from strained cells in the ground state's own method, give the speeds and the Debye temperature. Cahill's model gives the conductivity of a glass, and Slack's formula a rough one for the crystal, with no scattering calculated and the anharmonicity guessed from Poisson's ratio. In our test on 51 measured crystals, with r²SCAN's elastic constants, Slack's was typically off by a factor of 2.6, either way. The ground state's own program gives the stresses. Our own scripts fit the elastic constants to them, and apply the published formulas."}, "structure": {"cell": {"a": 3.538, "c": 5.713}, "sites": [["In", "2b", "1/3", "2/3", 0], ["N", "2b", "1/3", "2/3", 0.379]], "relaxed_in": "AM05", "starting_structure": "a measured one from the Crystallography Open Database"}, "values": {"longitudinal_sound_speed_of_a_polycrystal_in_km/s": 5.47, "shear_sound_speed_of_a_polycrystal_in_km/s": 2.83, "Debye_mean_of_the_sound_speeds_in_km/s": 3.17, "highest_sound_speed_in_any_direction_in_km/s": 5.64, "lowest_sound_speed_in_any_direction_in_km/s": 2.67, "acoustic_impedance_of_a_polycrystal_in_MRayl": 37.8, "Debye_temperature_from_the_elastic_constants_in_K": 378, "least_lattice_thermal_conductivity_at_300_K_by_Cahill's_model_in_W/(m_K)": 0.89, "lattice_thermal_conductivity_at_300_K_by_Slack's_formula_in_W/(m_K)": null}, "notes_on_the_results": {"notes": ["Sound, from the elastic constants by VASP's AM05: in a polycrystal 5.47 km/s lengthwise and 2.83 in shear, from a bulk modulus of 133 GPa, a shear modulus of 55.4 GPa and a density of 6.91 g/cm³. Its acoustic impedance is 37.8 MRayl.", "The three waves' speeds in km/s are 5.57, 2.84 and 2.67 along a; 5.64, 2.67 and 2.67 along c. Over all directions they range from 2.67 to 5.64.", "Debye temperature: 378 K, from a mean speed of 3.17 km/s, which is over the single crystal's directions and weights the slowest waves most.", "Cahill's model gives 0.89 W/(m K) at 300 K for the conductivity that its lattice would have as a glass, which is roughly the least that it could have.", "In AM05 it is a metal, whose electrons carry and scatter heat, so Slack's estimate is left out."]}, "run_times": {"this_calculation": ["The learned potential PET-OMat, finite-difference Hessian to precondition DFT's relaxation, 4 runs (4 atoms): 10 to 13 s each on 4 vCPUs, summing to 43 s.", "VASP, AM05 relaxation in a fixed cell for the elastic constants, 4 runs (4 atoms, 5,733 k-points): from 95 s (2 steps) to 12 min (3 steps) on 16 vCPUs (AMD EPYC), summing to 25 min.", "Together these used 6.7 vCPU-hours."]}}